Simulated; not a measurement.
{"formula": "C18H24Au2Cl2N8P2", "space_group": "P-1", "property": "Mössbauer parameters", "of": {"nucleus": "197Au"}, "method": {"name": "r²SCAN+rVV10", "program": "dft", "known_error": "Those of linear gold(I) were 11 to 38% too small, and those of square-planar gold(III) up to 1.9 mm/s off, most of all where the measured one is near zero."}, "notes": ["Spin–orbit coupling is left out, which can move the gradients at and beside Au. In our tests it moved some heavy elements' by next to nothing, and Bi's in Bi₂Se₃ by over half.", "The line was fitted to shifts from −1.47 to +2.45 mm/s, so one outside that range may be further off.", "The remaining notes are on the crystal's structure and ground state.", "In a crystal of molecules, the gap in r²SCAN+rVV10 was typically 35 to 45% narrower than by G₀W₀ in our tests."], "structure": {"cell": {"a": 7.582, "b": 9.167, "c": 9.78, "alpha": 107.05, "beta": 104.81, "gamma": 98.67}, "sites": [["Au", "2i", 0.1091, 0.4822, 0.1775], ["C", "2i", 0.0219, 0.9212, 0.998], ["C", "2i", 0.0434, 0.7923, 0.6338], ["C", "2i", 0.2574, 0.2083, 0.2992], ["C", "2i", 0.2638, 0.1736, 0.5127], ["C", "2i", 0.3554, 0.2287, 0.0423], ["C", "2i", 0.3848, 0.7149, 0.0106], ["C", "2i", 0.4047, 0.5239, 0.7745], ["C", "2i", 0.4354, 0.1736, 0.4896], ["C", "2i", 0.4984, 0.1471, 0.8827], ["P", "2i", 0.1725, 0.246, 0.1266], ["N", "2i", 0.1517, 0.1978, 0.3918], ["N", "2i", 0.3366, 0.1133, 0.9162], ["N", "2i", 0.4305, 0.1951, 0.3563], ["N", "2i", 0.477, 0.6633, 0.9097], ["H", "2i", 0.0529, 0.908, 0.1083], ["H", "2i", 0.0615, 0.6903, 0.6673], ["H", "2i", 0.0754, 0.7768, 0.5289], ["H", "2i", 0.1384, 0.8988, 0.7221], ["H", "2i", 0.143, 0.9069, 0.959], ["H", "2i", 0.2123, 0.16, 0.6025], ["H", "2i", 0.2465, 0.6499, 0.997], ["H", "2i", 0.2789, 0.453, 0.7788], ["H", "2i", 0.3725, 0.558, 0.6746], ["H", "2i", 0.4768, 0.9308, 0.2135], ["H", "2i", 0.4386, 0.84, 0.4387], ["H", "2i", 0.5095, 0.4545, 0.7696], ["Cl", "2i", 0.057, 0.7306, 0.2531]], "relaxed_in": "r²SCAN+rVV10", "starting_structure": "a measured one from the Crystallography Open Database"}, "values": {"sites": {"Au": {"isomer_shift_mm_per_s": null, "quadrupole_splitting_mm_per_s": -6.31, "Vzz_1e21_V_per_m2": -59.5, "asymmetry": 0.08, "Vzz_axis": "along its bonds to Cl and P"}}}, "ground_state": {"method": "r²SCAN+rVV10", "program": "dft", "energy_above_hull_meV_per_atom": 250, "magnetic_order": "none"}, "notes_on_the_results": {"notes": ["The parameters are for atoms at rest. Velocities are for the γ ray of 77.3 keV. The splitting has the sign of eQVzz, for the ground level's tabulated quadrupole moment Q of +547 mb (Stone, IAEA, INDC(NDS)-0833, 2021).", "At Au the isomer shift comes out as +3.94 mm/s.", "By Löwdin's projections in the DFT code, Au's d orbitals hold 9.65 electrons, and dxy + dx²−y² − (dxz + dyz)/2 − dz² is +0.27, with z along the axis of Vzz. These counts move charge from anions to cations, so they compare only between sites with like neighbours, and to about 0.03 electron. A positive imbalance makes Vzz more positive, but uneven p orbitals, which aren't counted, often outweigh it.", "The isomer shift is against a source in Pt, from the density at the nucleus by a straight line that is fitted to the measured shifts of 12 sites. It misses those by nearly a fifth of their range, so the shift isn't given as a value."]}, "run_times": {"this_property": ["r²SCAN+rVV10 single point with electric field gradients (56 atoms, 80 k-points): 1.8 min on 4 vCPUs (Intel Xeon).", "r²SCAN+rVV10 single point (56 atoms, 80 k-points): 81 s on 16 vCPUs (Intel Xeon).", "Together these used 29 vCPU-minutes."]}}